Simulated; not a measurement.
{"formula": "Ca4YbO(BO3)3", "space_group": "Cm", "property": "refractive index and optical absorption", "method": {"name": "r²SCAN by independent particles, moved to HSE06's gap, without excitons, local fields, phonons or spin–orbit coupling", "program": "dft", "known_error": "We have no test on compounds of ytterbium, and in our tests on 54 other crystals with direct gaps over 1.2 eV, it missed the refractive index measured below the gap by 3% on average."}, "notes": ["Spin–orbit coupling, which is left out, splits a partly filled f shell, and may change the gap and this spectrum markedly.", "The onsets share the error of HSE06's gap. We have no test on such magnets, and in our tests on 44 magnetic insulators of 3d metals HSE06 missed the measured gap by 0.7 eV on average.", "Coordinates of k are in the reciprocal axes of the conventional cell.", "The remaining notes are on the crystal's structure and ground state.", "r²SCAN binds trivalent Yb too weakly, by about 0.6 eV for each Yb atom beyond its usual error, and divalent YbCl₂ by 0.4, in our tests against measurement. It also puts Yb's filled 4f levels too high, which narrows the gap of a compound of divalent Yb or closes it.", "Beside the open 4f shell of trivalent Ce, Eu or Yb, the gap in r²SCAN usually opens at the 4f levels, and was 4 to 8 times too narrow in our tests on five oxides.", "With spin–orbit coupling a gap in r²SCAN is usually too narrow, so it needn't be nearer the real one than the gap without.", "r²SCAN can choose the wrong magnetic order, or give one to a crystal that really has none."], "caution": "Some of these results are doubtful; see the notes after them.", "structure": {"cell": {"a": 8.028, "b": 15.98, "c": 3.497, "beta": 101.17}, "sites": [["Ca", "4b", 0, 0.1117, 0], ["Ca", "4b", 0.1192, 0.3165, 0.3235], ["Yb", "2a", 0.3632, 0, 0.6778], ["B", "2a", 0.7288, 0, 0.3711], ["B", "4b", 0.3081, 0.1932, 0.7534], ["O", "2a", 0.1935, 0, 0.0979], ["O", "2a", 0.5534, 0, 0.275], ["O", "4b", 0.148, 0.1732, 0.5573], ["O", "4b", 0.3156, 0.4254, 0.4189], ["O", "4b", 0.332, 0.2677, 0.9527], ["O", "4b", 0.4432, 0.1396, 0.7468]], "relaxed_in": "r²SCAN", "starting_structure": "a calculated one from the Open Quantum Materials Database"}, "values": {"refractive_index_at_long_wavelengths": 1.63, "electronic_permittivity": 2.65, "refractive_index_at_589_nm": 1.64, "refractive_index_at_589_nm_by_polarisation": {"at 21° from c": 1.63, "along b": 1.64, "at 32° from a": 1.65}, "birefringence_at_long_wavelengths": 0.022, "birefringence_at_589_nm": 0.021, "abbe_number": 86, "onset_of_direct_absorption_at_1_per_μm_eV": 4.77, "onset_above_band_gap_eV": 0.09, "onset_of_direct_absorption_at_10_per_μm_eV": 10.13, "direct_absorption_at_589_nm_per_μm": 0, "efficiency_of_an_ideal_solar_cell_0.5_μm_thick_by_direct_absorption_percent": 0.0}, "ground_state": {"method": "r²SCAN", "program": "dft", "energy_above_hull_meV_per_atom": 9, "magnetic_order": "ferromagnetic", "kind_of_order_is_decided_in_this_method": false}, "notes_on_the_results": {"notes": ["The shift to HSE06's gap, of 3.84 eV, is probably set by d or f levels. It would then be false for the other transitions, and this spectrum far from the real one.", "Every transition is moved up by 3.84 eV, which makes the least direct gap 4.77 eV, as in HSE06. The band gap in HSE06 is 4.68 eV, and without phonons nothing is absorbed between the two.", "The transition across r²SCAN's least direct gap, at the zone-boundary point k = (0.5, 0.5, 0), is forbidden or nearly so: its Kane energy 2|p|²/m is under 0.01 eV. No transition at that point up to 3.0 eV higher has a mean Kane energy of 1 eV.", "Some polarisation reaches 1 per μm at 4.77 eV, and each has done so by 5.37 eV. But they don't all reach it at once until 5.88 eV.", "Up to 12 eV, the mean ε₂, smoothed, has a peak of 0.20 at 5.9 eV.", "The shift exceeds the gap that it corrects, so the strength of the absorption near the edge is uncertain. Where that absorption is strong, the index is uncertain too, even at long wavelengths. In a magnet one shift for all transitions is crude, and those within an ion's own shell, which colour many such crystals, are missing. r²SCAN misplaces the f levels of Yb, so the transitions from or to them are unreliable.", "The remaining notes are on the crystal's structure and ground state.", "The magnetic order is undecided, since the lowest states are too close to rank with confidence."]}, "run_times": {"this_property": ["HSE06 single point with band energies (18 atoms, 45 k-points, bands at 6 k-points, spin-polarised): 10 min on 16 vCPUs (AMD EPYC).", "r²SCAN single point with independent-particle optics, 2 runs (18 atoms, 192 k-points, spin-polarised): 2.6 min (1 k-point for the optics, 48 empty bands) and 7.4 min (75 empty bands) on 16 vCPUs (AMD EPYC).", "Together these used 5.3 vCPU-hours."]}}